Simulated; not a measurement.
{"formula": "Sr2CuZrS5", "space_group": "Cmc2_1", "property": "Bader charges", "method": {"name": "r²SCAN, with Bader's analysis of the density", "program": "our DFT code", "known_error": "In our tests on over 100 crystals, our DFT code's and VASP's mean charges of an element differed by 0.01 e in the median, and by about 0.3 e at most, in perchlorates, where our DFT code's match a calculation with all the electrons."}, "notes": ["Sites are numbered by element in the order of the structure's list, and are given only where an element's atoms differ by 0.05 e or more.", "A Bader charge is not an oxidation state: in a salt it's usually smaller, and in an alloy it also counts how the atoms share the space.", "Our own script averages the atoms' charges, and gives any maximum of the density on a bond between two like atoms of a non-metal or metalloid to those atoms.", "Electrons between the atoms, as in an electride, count as an atom's unless the density has a maximum there."], "structure": {"cell": {"a": 3.849, "b": 17.253, "c": 12.12}, "sites": [["Sr", "4a", 0, 0.1155, 0], ["Sr", "4a", 0, 0.1232, 0.3617], ["Cu", "4a", 0, 0.4413, 0.2513], ["Zr", "4a", 0, 0.1999, 0.6707], ["S", "4a", 0, 0.0474, 0.657], ["S", "4a", 0, 0.296, 0.0273], ["S", "4a", 0, 0.3058, 0.3165], ["S", "4a", 0, 0.3457, 0.6783], ["S", "4a", 0, 0.5002, 0.4146]], "relaxed_in": "r²SCAN", "starting_structure": "a calculated one from the Alexandria database"}, "values": {"mean_charges_e": {"Sr": 1.54, "Cu": 0.58, "Zr": 2.2, "S": -1.17}, "charges_of_unlike_sites_e": {"S1": -0.91, "S2": -1.26, "S3": -1.24, "S4": -1.33, "S5": -1.13}, "mean_basin_volumes_Å3": {"Sr": 18.2, "Cu": 12.8, "Zr": 12.6, "S": 27.9}}, "ground_state": {"method": "r²SCAN", "program": "our DFT code", "energy_above_hull_meV_per_atom": 44, "magnetic_order": "none"}, "run_times": {"this_property": ["Our DFT code, r²SCAN single point with Bader charges (18 atoms, 240 k-points): 33 s on 16 vCPUs (AMD EPYC)."]}}